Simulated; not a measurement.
{"property": "binding of a point defect to a dislocation", "host": "Si", "host_structure": "diamond-cubic", "dislocation": "Lomer edge dislocation", "burgers_vector": "1/2⟨110⟩, 3.85 Å long", "line": "⟨110⟩", "glide_plane": "{001}", "form": "5/7 ring (rings as seen along the line)", "defect": "interstitial Ga", "series": ["Interstitials at the Lomer edge dislocation in Si, by defect", "Interstitial Ga at the dislocations of Si, by dislocation", "Interstitial Ga at the Lomer edge dislocation in diamond-cubic elements, by host"], "definition": "The defect's energy in the perfect crystal less that at its best place found at the core, each over the same cell without it, so that a positive value means attraction. The defect is defined by the atoms added and removed, and may take any shape. The main value has the Fermi level at the middle of each method's own gap, and on each side the charge that HSE06 makes stable there, among those found. The cores' own bands keep their filling.", "cell": "A periodic cell of 560 atoms, 15.4 Å long along the line, has two straight dislocations of opposite sign. Each lies 19 Å from the nearest other, and the cell was strained to cancel its mean stress, except along the line. One dislocation takes the defect.", "method": "Plane-wave PAW DFT in our DFT code, at 0 K, with no vibrations or spin–orbit coupling. Every run has a cutoff of 330 eV (the middle of its fade, and below the program's default for many elements) and Gaussian smearing of 0.01 eV. r²SCAN relaxed the structures, at its own lattice. The values in HSE06 and a dielectric-dependent r²SCAN hybrid (8.5% exact exchange, which is 1/ε∞ in r²SCAN) are single points on those. Each supercell's energy follows our DFT code's search for lower electronic states, magnetic ones included. The reference is a perfect supercell of 576 atoms with the same length along the line. Forces are under 0.02 eV/Å, at the k-point (¼, ¼, ¼). Charged cells have Kumagai and Oba's correction, with r²SCAN's static permittivity (a mean of 11.7), and the two cells are aligned by the potential at the atoms farthest from the cores. A charge counts only where our own test finds its carriers bound to the defect, and not spread through the cell or along a core. A carrier that only a hybrid's own relaxation would trap is missed.", "search": "At the core the learned potential PET-MAD made 96 relaxations, from unlike hollows and other places and from random leaps. At each charge of the main search another learned potential relaxed 76 starts. In 120 more in all, the interstitial had changed places with a near atom. DFT relaxed 20 structures: the lowest of those, and at other charges its own lowest. The perfect crystal was searched likewise, with 10 in DFT.", "known_errors": "This kind of calculation missed its small check against measurements. In Si, r²SCAN binds neutral O 44% and neutral B 90% more strongly than measured, and neutral Au 53% more weakly, though measurements average over sites. A weaker check of sites, mostly against images of nitride alloys, passed with 9 of 10: in eight cases in GaN, AlN and diamond (four from one experiment) r²SCAN puts the solute on the observed side of the core, as its size alone would, and in GaN it picks the dislocation that gathers more Al, but not the one that gathers more Mg. Binding energies in other hosts, and the charge levels, are unchecked. In 15 repeats, a cell with 1.8 times the atoms changed r²SCAN's binding by 0.025 eV (3%) on average, and by up to 0.08 eV (20%) for a charged dopant in GaAs. In 5, a longer line changed it by 0.016 eV (1%) on average. In 29 random cases, two searches from different seeds, one twice as wide and neither with exchanges of atoms, gave main values within 0.05 eV in 25. For a vacancy and an interstitial in SiC they differed by 0.6 and 0.7 eV (19 and 66%). In 6 cases the energy at some charge differed by over 0.1 eV, so the other charges and the levels are less sure. On 67 bindings in 14 semiconductors, r²SCAN in VASP differed by 0.024 eV (2%) on average, and at most by 0.18 eV (43%), for Cu in InP. That leaves out five in which VASP ended in another spin state, and those in which it gave no value. In 58 tests of r²SCAN, PBEsol and RPBE on small cells, these settings gave forces within 0.5% of those at 600 eV with the default cores.", "doubts": ["Some of these results are doubtful; see the notes after them."], "charge": {"at_the_core": 1, "in_the_perfect_crystal": 1}, "binding_energy_eV": {"r²SCAN": 1.37, "HSE06": 1.49, "dielectric-dependent r²SCAN hybrid": 1.4}, "by_charge": {"+3": {"r²SCAN at the core": "leaves holes in a band", "r²SCAN in the perfect crystal": "leaves holes in a band"}, "+1": {"r²SCAN at the core": "11 Si at 2.75–3.40 Å, 0.0 μB", "r²SCAN in the perfect crystal": "10 Si at 2.48–2.79 Å, 0.0 μB", "binding_eV": {"r²SCAN": 1.37, "HSE06": 1.49}}, "0": {"r²SCAN at the core": "2 Si at 2.36–2.39 Å, 1.0 μB", "r²SCAN in the perfect crystal": "leaves electrons in a band"}, "−1": {"r²SCAN at the core": "5 Si at 2.53–2.79 Å, 0.0 μB", "r²SCAN in the perfect crystal": "5 Si at 2.32–2.64 Å, 0.0 μB, and metastable, as freeing carriers to a band gains 0.50 eV"}, "−3": {"r²SCAN at the core": "leaves electrons in a band", "r²SCAN in the perfect crystal": "leaves electrons in a band"}}, "charge_levels": {"about": "Transitions between the charges that count, in eV above the perfect crystal's valence edge, so with no shallow, hydrogen-like ones. HSE06 has only the charges that r²SCAN makes stable in or near its gap, at the core or in the crystal. The core's are given only within the window in which the clean core stays neutral, as judged by the clean array's bands and by opening a bond to trap two carriers.", "r²SCAN": {"crystal's_gap": 0.77, "in_the_perfect_crystal": "none found", "window": [0.21, 0.54], "at_the_core": {"+1/−1": 0.45}, "binding_eV_with_the_Fermi_level_at_the_window's_ends": [1.37, 1.55]}, "HSE06": {"crystal's_gap": 1.15, "in_the_perfect_crystal": "none found", "window": [0.23, 0.93], "at_the_core": {"+1/−1": 0.71}, "binding_eV_with_the_Fermi_level_at_the_window's_ends": [1.49, 1.93]}}, "by_place": {"about": "r²SCAN's binding at each unlike place that it relaxed, with the charge +1 there and in the perfect crystal. ", "columns": ["x from the core's middle (Å)", "y", "the clean site's volume (% over the crystal's)", "nearest atoms", "binding (eV)"], "rows": [[0.0, -1.2, 9.2, "11 Si at 2.75–3.40 Å", 1.37], [0.0, -0.3, 5.0, "13 Si at 2.79–3.30 Å", 1.34], [1.0, -2.1, 10.2, "2 Si at 2.26–2.27 Å", 1.05], [-3.2, -0.2, 5.3, "5 Si at 2.35–2.85 Å"], [-2.0, -4.5, 10.6, "10 Si at 2.56–3.04 Å", 0.6]]}, "structures_in_r²SCAN": {"about": "Of the main states. Atoms are given in Å from the guest, with z along the line, and at the core y normal to {001}. The crystal's nearest neighbours are 2.36 Å apart. An interstitial's clean site is the six nearest atoms of the clean cell. A Löwdin charge depends on its basis, and suits only a comparison of the two places.", "clean_core": {"period_ang": 3.85, "in_7.70_ang_of_line": {"rings_of_3_4_5_or_7_atoms": {"5": 4, "7": 4}, "atoms_without_their_four_usual_neighbours": {}}, "shortest_and_longest_bonds_ang": {"Si–Si": [2.27, 2.56]}, "least_and_greatest_bond_angle_deg": [96, 129]}, "at_the_core": {"ang_from_the_core's_middle": 1.2, "side": "away from the extra half-plane (stretched)", "clean_site's_Voronoi_volume_percent_over_the_crystal's": 9.2, "electron's_potential_energy_at_the_clean_site_over_the_far_atoms'_eV": -0.26, "nearest_atoms": "11 Si at 2.75–3.40 Å", "host_atoms_that_moved_over_0.3_bonds": 0, "Lowdin_charge_e": 0.04, "moment_added_to_the_cell_muB": 0.0, "charge_correction_eV": 0.06, "atoms": ["Ga 0.00 0.00 0.00", "Si 0.00 -1.94 1.95", "Si 0.00 -1.94 -1.95", "Si -2.70 0.67 0.00", "Si 2.70 0.67 0.00", "Si 1.23 2.51 0.00", "Si -1.23 2.51 0.00", "Si 2.29 -0.70 1.95", "Si -2.29 -0.70 1.95", "Si 2.29 -0.70 -1.95", "Si -2.29 -0.70 -1.95", "Si 0.00 -3.40 0.00"]}, "in_the_perfect_crystal": {"nearest_atoms": "10 Si at 2.48–2.79 Å", "host_atoms_that_moved_over_0.3_bonds": 0, "Lowdin_charge_e": -0.04, "moment_added_to_the_cell_muB": 0.0, "charge_correction_eV": 0.06, "atoms": ["Ga 0.00 0.00 0.00", "Si -1.18 0.83 -2.02", "Si -1.17 0.83 2.02", "Si 2.34 0.83 0.00", "Si 0.00 -2.48 0.00", "Si 2.27 -1.60 0.00", "Si 1.13 1.61 -1.96", "Si -1.14 -1.60 -1.96", "Si 1.13 1.61 1.97", "Si -1.14 -1.60 1.96", "Si -2.27 1.61 0.00"]}}, "notes_on_the_results": {"doubts": ["So whatever happens over about 5 Å from a core may owe more to the cell than to a lone dislocation."]}, "run_times": ["r²SCAN relaxation of the host alone in the dipole's cell, with a search for lower electronic states, in our DFT code (560 atoms): 302 s on 32 vCPUs (AMD EPYC).", "a search of a defect's sites and shapes, with the learned potential PET-MAD, 2 runs (560 to 576 atoms): 298 to 456 s each on 16 vCPUs (AMD EPYC, Intel Xeon).", "r²SCAN relaxation of the defect in the dipole's cell, with a search for lower electronic states, in our DFT code, 20 runs (561 atoms): 25 to 69 s each on one H100.", "relaxations with a learned potential, and not DFT, 14 runs (561 to 577 atoms): 6 to 18 s each on one shared H100.", "r²SCAN relaxation of the host after the guest has left, in the dipole's cell, with a search for lower electronic states, in our DFT code, 2 runs (560 atoms): 27 to 35 s each on one H100.", "HSE06 single point of the defect in the dipole's cell, with a search for lower electronic states, in our DFT code, 2 runs (561 atoms): 45 s each on one H100.", "HSE06 single point of the host alone in the dipole's cell, with a search for lower electronic states, in our DFT code (560 atoms): 49 s on one H100.", "r²SCAN relaxation of carriers that the clean core traps, in the dipole's cell, with a search for lower electronic states, in our DFT code, 2 runs (560 atoms): 529 to 591 s each on 32 vCPUs (AMD EPYC).", "dielectric-dependent r²SCAN hybrid single point of the defect in the dipole's cell, with a search for lower electronic states, in our DFT code (561 atoms): 58 s on one H100.", "dielectric-dependent r²SCAN hybrid single point of the host alone in the dipole's cell, with a search for lower electronic states, in our DFT code (560 atoms): 56 s on one H200.", "r²SCAN relaxation of the host alone in the perfect supercell, with a search for lower electronic states, in our DFT code (576 atoms): 321 s on 32 vCPUs (AMD EPYC).", "r²SCAN relaxation of the defect in the perfect supercell, with a search for lower electronic states, in our DFT code, 10 runs (577 atoms): 26 to 64 s each on one H100.", "HSE06 single point of the defect in the perfect supercell, with a search for lower electronic states, in our DFT code, 2 runs (577 atoms): 47 to 56 s each on one H100.", "HSE06 single point of the host alone in the perfect supercell, with a search for lower electronic states, in our DFT code (576 atoms): 47 s on one H100.", "dielectric-dependent r²SCAN hybrid single point of the defect in the perfect supercell, with a search for lower electronic states, in our DFT code (577 atoms): 60 s on one H100.", "dielectric-dependent r²SCAN hybrid single point of the host alone in the perfect supercell, with a search for lower electronic states, in our DFT code (576 atoms): 56 s on one H200."]}